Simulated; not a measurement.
{"material": "amorphous SiO₂/largely crystalline HfO₂ with an oxide layer of 50% Ca and 50% Sr", "family": "dipole layers between amorphous silica and largely crystalline hafnia", "design": {"dopant": "Sr", "codopant": "Ca", "share": 50}, "added_cations_1e14_per_cm2": {"Ca": 3.63, "Sr": 3.63}, "method": "Learned potentials made this structure. NEP89 quenched the two films, and PET-MAD relaxed them, and then, with every mass set to 25 u, melted the middle of the stack at 5000 K, held it at 3200 K for 4.5 ps, cooled it to 1400 K in 9 ps and then to 100 K, and relaxed it. r²SCAN at 500 eV (PAW, Γ point, dipole correction) then relaxed it for up to 12 steps, towards 0.12 eV/Å. Atoms tagged 0 stayed where the potentials put them, and those tagged 2 moved as one body. The undoped stacks' and crystalline oxides' values were calculated beforehand in the DFT code, with the same PAW files. A threshold shift is the vacuum step of a blank, which is the same stack with a layer of HfO₂, less this stack's.", "check_against_measurements": "This method missed its check: for six elements, differences between mean shifts were 0.32 V off, where 0.25 was allowed and predicting no change gives 0.44. That supports a large change's direction, and not its size. The other quantities are unchecked. No measured shift was compared for Ca. Measured with Sr alone, in other stacks: the most negative of five caps of unknown dose (Kirsch et al., Applied Physics Letters, 2008), whose shifts were 0.25 to 0.6 V in size (Sivasubramani et al., VLSI Symposium 2007).", "limits": "There is no silicon channel, gate metal or fixed charge, and the layer was put at the interface by hand. The potentials have no explicit long-range electrostatics. PET-MAD's energies favour large dipoles more than r²SCAN's do, so it probably exaggerates differences between layers. The slab's free faces can set its gap. The melt's height is fixed by an assumed volume for each oxide, which the added thickness mostly repeats.", "note": "This is one small glass. Its step scatters from glass to glass by 0.6 to 1.2 V, depending on the layer, so only the mean of many is a prediction. A state's shares are as the DFT code divides it among the atoms, and another division would give other shares.", "zero_of_the_shifts": "The blank only adds HfO₂ to HfO₂, which should shift nothing, yet its vacuum step lies 0.26 ± 0.05 V from that of the stack with no layer, for an unknown cause. So the zero of these shifts is unsure by about that much, and those from the blank were mostly more negative than the measured ones.", "threshold_shift_of_all_cells_V": {"mean": -1.178, "standard_error": 0.075, "cells": 127, "mean_from_the_stack_with_no_layer": -0.917}, "r2SCAN": {"vacuum_step_hafnia_less_silica_eV": 0.336, "slab_gap_eV": 3.843, "highest_filled_state_shares": {"O": 0.94, "Si": 0.0, "Hf": 0.04, "Ca": 0.02, "Sr": 0.0}, "lowest_empty_state_shares": {"O": 0.66, "Si": 0.17, "Hf": 0.03, "Ca": 0.04, "Sr": 0.1}, "threshold_shift_V": -1.924, "largest_force_left_eV_per_angstrom": 0.087, "dopants": {"Ca": {"effective_coordination_number": 4.74, "oxygen_bond_angstrom": 2.322, "share_of_its_oxygens_on_Si": 0.22, "share_of_its_oxygens_on_Hf": 0.83}, "Sr": {"effective_coordination_number": 5.92, "oxygen_bond_angstrom": 2.551, "share_of_its_oxygens_on_Si": 0.48, "share_of_its_oxygens_on_Hf": 0.57}}, "Si_O_Si_bridges": 44, "oxygens_on_one_Si": 8, "O_O_bonds": 0}, "structure_from_the_learned_potentials": {"cell_angstrom": [10.5, 10.5, 29.0], "elements": "O Si O O Si O O O O O O O Si Si O O Si Si O O Si O O O O O O Si Si O Si Si O Si Si Si O Si O O O Si Si O O O O O Si Si O O Si Si O O O O O O Si O O O O Si O O O O Si O O O O Hf O O Hf O O O O O O O Hf O O O O O O Hf O O O O Hf O O O Hf Hf O O Hf Hf O O O O O O O O Hf O Hf O Hf Hf O Hf O Hf O Hf O Hf Hf O Hf O O Hf O Hf Hf O O Hf O Hf Ca Sr O O O Ca Ca O Sr O Sr Ca Sr O O O", "tags": "1110101000100111000001001001111110110001010111110001001000010100101100101222221122111122212121221122121111222111111212221222212121112121222112111111111111111111", "positions_angstrom": [[2.075, 5.348, 9.896], [1.711, 6.497, 10.927], [0.169, 1.596, 10.678], [10.174, 3.996, 5.293], [7.761, 3.536, 12.953], [6.128, 1.006, 5.771], [5.702, 1.164, 10.323], [4.032, 7.667, 8.394], [0.287, 7.834, 7.609], [8.171, 8.088, 7.959], [6.762, 2.677, 13.852], [9.475, 1.37, 5.684], [5.433, 10.312, 6.665], [3.254, 4.26, 9.655], [9.729, 8.648, 9.97], [0.233, 8.941, 12.458], [9.619, 8.668, 8.359], [2.504, 10.096, 6.927], [2.319, 4.42, 5.672], [2.261, 8.677, 6.125], [0.765, 8.012, 6.065], [6.933, 7.004, 9.994], [1.303, 0.606, 6.554], [10.314, 9.224, 5.454], [8.399, 7.656, 12.085], [5.412, 8.695, 6.348], [7.575, 3.194, 5.595], [3.209, 5.82, 13.674], [5.351, 10.338, 11.223], [5.701, 6.863, 12.09], [6.922, 7.736, 11.423], [9.265, 2.402, 10.405], [9.817, 3.856, 9.88], [4.936, 7.294, 7.09], [5.409, 5.249, 11.864], [1.556, 2.238, 11.437], [6.409, 2.52, 7.897], [6.594, 1.3, 8.959], [6.242, 6.45, 7.537], [2.652, 2.889, 10.336], [8.523, 5.543, 8.517], [9.886, 8.015, 11.483], [10.264, 0.127, 6.338], [8.134, 1.564, 9.546], [0.963, 3.349, 12.47], [4.81, 0.161, 12.667], [4.449, 4.847, 13.142], [6.627, 9.319, 11.29], [9.132, 2.937, 6.002], [0.816, 5.0, 5.925], [6.099, 10.469, 8.148], [2.17, 7.933, 10.291], [6.217, 2.586, 6.272], [9.75, 4.507, 8.391], [2.565, 6.448, 12.293], [9.269, 3.171, 7.606], [0.504, 5.069, 7.523], [4.152, 6.164, 6.214], [0.719, 6.55, 5.361], [4.194, 9.407, 10.492], [3.755, 4.588, 6.444], [4.6, 4.786, 10.494], [2.544, 9.824, 8.519], [3.454, 4.271, 8.008], [0.141, 6.571, 11.247], [7.463, 6.754, 8.53], [6.854, 4.527, 11.996], [8.607, 2.564, 11.91], [3.888, 0.28, 6.524], [4.923, 3.544, 5.946], [3.271, 8.688, 9.383], [9.679, 10.195, 7.801], [3.911, 9.646, 17.832], [2.691, 2.49, 21.687], [10.465, 2.482, 21.881], [4.095, 7.732, 22.177], [2.723, 0.733, 23.638], [7.975, 0.734, 23.638], [10.358, 3.996, 18.284], [6.676, 9.86, 17.375], [10.459, 5.979, 21.886], [7.969, 4.233, 23.652], [5.224, 1.192, 15.845], [6.473, 2.559, 17.843], [6.784, 7.736, 19.295], [8.74, 0.166, 15.21], [9.342, 4.229, 22.177], [2.719, 4.231, 23.647], [0.284, 0.727, 23.696], [7.217, 7.588, 15.583], [2.682, 5.976, 21.69], [9.99, 7.872, 16.419], [7.932, 5.976, 21.691], [7.785, 5.989, 19.494], [7.942, 2.492, 21.691], [10.466, 9.477, 21.878], [9.001, 2.546, 17.794], [3.84, 7.743, 20.071], [1.433, 2.481, 23.269], [7.972, 7.73, 23.642], [2.129, 1.022, 12.305], [5.53, 7.736, 23.707], [8.23, 9.098, 16.225], [0.401, 3.749, 14.406], [3.924, 5.662, 17.84], [9.175, 4.069, 19.994], [4.095, 4.233, 22.176], [6.684, 2.485, 23.274], [5.211, 9.481, 21.885], [6.64, 4.234, 19.881], [8.946, 0.762, 20.081], [3.991, 4.222, 20.054], [9.208, 7.78, 20.093], [1.693, 7.249, 18.583], [6.39, 0.72, 19.577], [0.28, 7.73, 23.702], [5.352, 4.173, 18.361], [5.535, 0.733, 23.699], [9.347, 7.728, 22.174], [5.528, 4.233, 23.706], [7.609, 9.617, 19.542], [4.101, 0.735, 22.173], [2.72, 7.73, 23.644], [6.679, 5.982, 23.277], [5.216, 2.486, 21.884], [7.796, 2.392, 19.523], [5.208, 5.984, 21.89], [2.801, 9.42, 19.445], [2.689, 9.48, 21.689], [2.898, 5.98, 19.558], [10.328, 8.015, 18.446], [1.08, 2.294, 18.394], [1.432, 9.477, 23.269], [0.42, 1.982, 15.067], [7.941, 9.48, 21.69], [2.638, 2.626, 19.522], [0.278, 4.228, 23.703], [9.352, 0.729, 22.172], [6.682, 9.482, 23.271], [3.491, 0.762, 19.984], [9.421, 5.986, 18.254], [1.428, 5.977, 23.273], [9.024, 9.566, 18.077], [5.136, 0.793, 17.755], [4.616, 1.978, 13.897], [1.856, 6.447, 16.291], [3.948, 2.577, 18.032], [1.024, 9.712, 18.684], [6.764, 5.493, 17.653], [10.485, 0.812, 17.245], [8.514, 5.86, 16.061], [0.118, 4.635, 16.297], [2.759, 9.196, 12.703], [3.483, 7.101, 14.591], [10.034, 0.613, 13.203], [7.448, 1.926, 15.869], [5.367, 7.633, 17.169], [1.501, 4.525, 19.396], [8.879, 4.223, 13.964], [2.18, 4.842, 14.459]]}, "structure_after_r2SCAN": {"cell_angstrom": [10.5, 10.5, 29.0], "elements": "O Si O O Si O O O O O O O Si Si O O Si Si O O Si O O O O O O Si Si O Si Si O Si Si Si O Si O O O Si Si O O O O O Si Si O O Si Si O O O O O O Si O O O O Si O O O O Si O O O O Hf O O Hf O O O O O O O Hf O O O O O O Hf O O O O Hf O O O Hf Hf O O Hf Hf O O O O O O O O Hf O Hf O Hf Hf O Hf O Hf O Hf O Hf Hf O Hf O O Hf O Hf Hf O O Hf O Hf Ca Sr O O O Ca Ca O Sr O Sr Ca Sr O O O", "tags": "1110101000100111000001001001111110110001010111110001001000010100101100101222221122111122212121221122121111222111111212221222212121112121222112111111111111111111", "positions_angstrom": [[1.995, 5.379, 9.802], [1.655, 6.517, 10.854], [0.127, 1.556, 10.632], [10.174, 3.996, 5.293], [7.579, 3.549, 12.764], [6.128, 1.006, 5.771], [5.695, 1.176, 10.314], [4.032, 7.667, 8.394], [0.287, 7.834, 7.609], [8.171, 8.088, 7.959], [6.472, 2.742, 13.563], [9.475, 1.37, 5.684], [5.433, 10.312, 6.665], [3.178, 4.292, 9.624], [9.707, 8.676, 9.971], [0.216, 8.892, 12.468], [9.619, 8.668, 8.359], [2.504, 10.096, 6.927], [2.319, 4.42, 5.672], [2.261, 8.677, 6.125], [0.765, 8.012, 6.065], [6.908, 7.013, 9.979], [1.303, 0.606, 6.554], [10.314, 9.224, 5.454], [8.366, 7.639, 12.066], [5.412, 8.695, 6.348], [7.575, 3.194, 5.595], [3.082, 5.845, 13.619], [5.355, 10.333, 11.203], [5.622, 6.93, 12.046], [6.89, 7.751, 11.406], [9.238, 2.381, 10.353], [9.814, 3.837, 9.864], [4.936, 7.294, 7.09], [5.312, 5.322, 11.817], [1.489, 2.268, 11.37], [6.409, 2.52, 7.897], [6.594, 1.3, 8.959], [6.242, 6.45, 7.537], [2.576, 2.909, 10.257], [8.523, 5.543, 8.517], [9.855, 8.003, 11.467], [10.264, 0.127, 6.338], [8.145, 1.514, 9.481], [0.853, 3.401, 12.326], [4.793, 0.126, 12.636], [4.378, 4.922, 13.122], [6.652, 9.343, 11.241], [9.132, 2.937, 6.002], [0.816, 5.0, 5.925], [6.099, 10.469, 8.148], [2.133, 7.957, 10.253], [6.217, 2.586, 6.272], [9.75, 4.507, 8.391], [2.521, 6.441, 12.196], [9.269, 3.171, 7.606], [0.504, 5.069, 7.523], [4.152, 6.164, 6.214], [0.719, 6.55, 5.361], [4.207, 9.397, 10.467], [3.755, 4.588, 6.444], [4.485, 4.842, 10.473], [2.544, 9.824, 8.519], [3.454, 4.271, 8.008], [0.084, 6.564, 11.167], [7.463, 6.754, 8.53], [6.76, 4.604, 11.8], [8.489, 2.547, 11.8], [3.888, 0.28, 6.524], [4.923, 3.544, 5.946], [3.268, 8.688, 9.379], [9.679, 10.195, 7.801], [3.3, 9.779, 17.371], [2.047, 2.66, 21.248], [9.822, 2.652, 21.443], [3.452, 7.902, 21.738], [2.08, 0.903, 23.199], [7.331, 0.904, 23.199], [9.776, 4.161, 17.925], [6.119, 10.096, 16.852], [9.815, 6.148, 21.447], [7.325, 4.403, 23.214], [4.588, 1.393, 15.461], [5.847, 2.714, 17.446], [6.164, 7.911, 18.818], [8.309, 0.292, 14.836], [8.698, 4.399, 21.738], [2.075, 4.4, 23.208], [-0.359, 0.897, 23.258], [6.729, 7.706, 15.108], [2.039, 6.146, 21.251], [9.469, 8.021, 15.999], [7.289, 6.146, 21.253], [7.164, 6.158, 19.049], [7.298, 2.662, 21.252], [9.822, 9.647, 21.439], [8.39, 2.74, 17.364], [3.232, 7.912, 19.642], [0.789, 2.651, 22.83], [7.328, 7.9, 23.204], [2.164, 1.118, 12.258], [4.887, 7.906, 23.268], [7.695, 9.225, 15.794], [0.169, 3.806, 14.243], [3.327, 5.855, 17.411], [8.542, 4.253, 19.571], [3.451, 4.403, 21.738], [6.04, 2.654, 22.835], [4.568, 9.651, 21.446], [6.011, 4.422, 19.444], [8.324, 0.934, 19.616], [3.392, 4.395, 19.614], [8.571, 7.916, 19.66], [1.086, 7.406, 18.175], [5.762, 0.862, 19.136], [-0.363, 7.9, 23.263], [4.74, 4.35, 17.914], [4.891, 0.903, 23.26], [8.703, 7.898, 21.735], [4.884, 4.403, 23.267], [6.99, 9.778, 19.118], [3.457, 0.905, 21.734], [2.076, 7.9, 23.205], [6.035, 6.152, 22.838], [4.572, 2.655, 21.445], [7.168, 2.568, 19.096], [4.565, 6.154, 21.452], [2.206, 9.574, 19.012], [2.046, 9.65, 21.25], [2.313, 6.15, 19.134], [9.723, 8.149, 18.041], [0.435, 2.444, 18.087], [0.788, 9.647, 22.83], [0.14, 2.039, 14.872], [7.298, 9.65, 21.251], [2.04, 2.804, 19.109], [-0.366, 4.398, 23.264], [8.708, 0.899, 21.733], [6.038, 9.652, 22.832], [2.911, 0.922, 19.51], [8.811, 6.137, 17.811], [0.784, 6.147, 22.834], [8.419, 9.678, 17.661], [4.481, 0.963, 17.361], [4.219, 2.106, 13.49], [1.297, 6.699, 15.902], [3.316, 2.756, 17.593], [0.416, 9.849, 18.288], [6.173, 5.644, 17.197], [9.874, 0.949, 16.977], [7.997, 5.964, 15.633], [-0.266, 4.806, 15.98], [2.764, 9.209, 12.731], [3.288, 7.185, 14.481], [9.878, 0.594, 13.094], [6.871, 1.92, 15.589], [4.802, 7.776, 16.656], [0.908, 4.695, 19.002], [8.668, 4.276, 13.744], [1.995, 4.889, 14.326]]}, "run_times": ["melt and quench of 2 cells with the learned potential PET-MAD, 64 runs (160 atoms): 1,929 to 5,325 s each on 4 vCPUs (AMD EPYC, Intel Xeon).", "r²SCAN relaxation, 127 runs (160 atoms): 106 to 887 s each on 16 vCPUs (AMD EPYC, Intel Xeon).", "HSE06 single point, 4 runs (160 atoms): 398 to 723 s each on 16 vCPUs (AMD EPYC, Intel Xeon)."]}